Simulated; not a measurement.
{"formula": "Sr2MgAs2", "space_group": "Cmc2_1", "property": "point defect", "of": {"defect": "interstitial H"}, "method": {"name": "DD-RSH-CAM supercell at one k-point, with the atoms held where r²SCAN+rVV10 left them after a search in PBEsol, and corrected for its size", "program": "VASP 6.6.1, with our DFT code for the band gap and the permittivities, and pydefect 0.10.1 for the correction", "known_error": "Hydrogen's levels were 0.13 eV from measured ones on average in eight semiconductors."}, "notes": ["Charges from +1 to −1 were calculated, in a supercell of 50 atoms whose images lie 11.6 Å apart. There, at one mean-value k-point, away from Γ, VASP relaxed twelve defect structures with PBEsol, and then, with r²SCAN+rVV10, the best at each charge that the defect held. A relaxation stops, often at its first step in the second functional, once it is predicted to gain under 4 meV more in the first or 8 meV in the second, and that gain is counted. One that runs out of steps may have up to 50 meV left. The size correction (after Kumagai and Oba) uses a static permittivity of 13.5 to 14.2 by axis.", "VASP then ran DD-RSH-CAM on four of the defect's structures and on the perfect cell, with the atoms held. Those are the states that were stable in r²SCAN or might become so, and the hybrid hasn't tested any other charge. The valence-band top is the perfect cell's highest level, moved by r²SCAN's step from its k-point to the true top, and the gap of 2.0 eV is DD-RSH-CAM's by our DFT code. DD-RSH-CAM's share of exact exchange falls from 100% at short range to 14% at long range, which is the inverse of the crystal's electronic permittivity, and is half way between at 0.4 Å.", "Only its likeliest places were calculated, so a lower one may have been missed. Only the nearest neighbours are listed, so longer bonds may be left out.", "The remaining notes are on the crystal's structure and ground state.", "The gap in r²SCAN+rVV10 is typically 20 to 30% too narrow, by our tests."], "structure": {"cell": {"a": 4.438, "b": 16.758, "c": 7.66}, "sites": [["Sr", "4a", 0, 0.0366, 0], ["Sr", "4a", 0, 0.2037, 0.3339], ["Mg", "4a", 0, 0.405, 0.1493], ["As", "4a", 0, 0.1713, 0.7329], ["As", "4a", 0, 0.44, 0.7966]], "relaxed_in": "r²SCAN+rVV10", "starting_structure": "a calculated one, made by putting other elements into a structure from the Materials Project or the Crystallography Open Database and relaxing it with the learned potential PET-OMat"}, "values": {"host_band_gap_eV": 2.04, "stable_charges": [1, -1], "transition_levels": [{"charges": "+1/-1", "above_valence_band_eV": 1.03, "below_conduction_band_eV": 1.01}]}, "ground_state": {"method": "r²SCAN+rVV10", "program": "our DFT code", "energy_above_hull_meV_per_atom": 0, "magnetic_order": "none"}, "notes_on_the_results": {"notes": ["As the Fermi level rises through the gap, the defect's charge goes from +1 to −1. (+1/−1) lies 1.03 eV above the valence-band top and 1.01 eV below the conduction-band bottom. It takes more than one electron at once (negative U), and there the charge 0 lies 0.56 eV higher.", "Counting from the valence-band top, the study from r²SCAN+rVV10's energies, in HSE06's gap of 1.8 eV, has (+1/−1) at 0.83 eV. That puts (+1/−1) 1.02 eV below HSE06's conduction-band bottom.", "At a charge of +1, it has 1 As at 1.56 Å. At a charge of −1, it has 1 Mg at 2.03 Å and 3 Sr at 2.42 to 2.56 Å."]}, "run_times": {"this_property": ["Our DFT code, r²SCAN DFPT permittivity and Born charges with their ground state (10 atoms, 48 k-points, 162-point k-mesh for the density and further k-points of its own for the field's response): 80 s on 16 vCPUs (AMD EPYC).", "Our DFT code, RPA@r²SCAN dielectric matrix at one q-point with its ground state (10 atoms, 3 k-points, 1,188 empty bands, 150 eV screening cutoff): 39 s on 16 vCPUs (AMD EPYC).", "Our DFT code, DD-RSH-CAM single point (10 atoms, 45 k-points): 72 s on 16 vCPUs (AMD EPYC).", "Our DFT code, DD-RSH-CAM's screened stand-in single point with band energies (10 atoms, 45 k-points, bands at 3 k-points): 2.1 min on 16 vCPUs (AMD EPYC).", "Our DFT code, r²SCAN single point, 2 runs (10 atoms): 8 s (45 k-points) and 20 s (160 k-points) on 4 vCPUs (AMD EPYC).", "Our DFT code, r²SCAN single point with band energies, 3 runs (10 atoms): from 11 s (45 k-points, bands at 9 k-points) to 27 s (45 k-points, bands at 62 k-points) on 4 vCPUs (AMD EPYC), summing to 53 s.", "Our DFT code, HSE06 single point with band energies (10 atoms, 45 k-points, bands at 3 k-points): 84 s on 16 vCPUs (AMD EPYC).", "Our DFT code, r²SCAN DFPT Γ-point phonons, permittivity and Born charges with their ground state (10 atoms, 48 k-points, 324-point k-mesh for the density and further k-points of its own for the field's response): 1.7 min on 16 vCPUs (AMD EPYC).", "pydefect, finite-size charge corrections, 22 runs: 2 to 3 s each on 4 vCPUs (AMD EPYC), summing to 50 s.", "Its runs, timed or not, include those on the perfect crystal, and the semilocal search for the defect's structures."]}}